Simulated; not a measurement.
{"step": "H2* → 2 H*", "face": "NiSi(010)", "about": "Part of a network of reactions for the thermal atomic layer deposition of NiSi on itself. The slab was cut from the crystal at rev-vdW-DF2's lattice (a = 5.156, b = 3.364, c = 5.600 Å), and is 6.7 Å thick, with its lowest 40% of atoms held and Ni and Si outermost. In rev-vdW-DF2 its surface energy is 16% above that of the lowest face that was tried, (111), at chemical potentials midway between those of the film's equilibria with its two neighbouring solids. In rev-vdW-DF2's tests of this slab with Cl, CO and an adatom, a finer k-mesh than the energies' moved an energy of adsorption by up to 0.01 eV (0.9%), a wider cell (where the site was the same) by 0.05 eV (3.9%), and more held layers by 0.03 eV (2.3%), where the percentages are of those energies' mean size. Large adsorbates in the wide cell also shift the top atoms sideways, by up to 0.5 Å, which those tests don't cover. ", "method": "Plane-wave PAW DFT in our DFT code. rev-vdW-DF2 made the structures and vibrations, from starts that learned potentials proposed, and r²SCAN+rVV10, optB88-vdW and RPBE are single points on those structures. optB88-vdW is close kin to rev-vdW-DF2, so their agreement shows little, and RPBE has no dispersion, so it binds large fragments too weakly. A star marks what is adsorbed. Each fragment is alone in its cell on a clean face, where a film that grows is crowded and rough. Energies are electronic, with no zero-point energy unless they say so. The slab is Ni40Si40, with its lowest 32 atoms held, in a cell of 1.16 nm² by 22.5 Å, with a dipole correction. Its k-mesh is 2×2 shifted for structures and 3×3 shifted for energies, which are extrapolated from a Gaussian smearing of 0.2 eV. Each energy had a search for lower electronic states. rev-vdW-DF2's also tested for a magnet, and the other methods have spin only where it found one. Wavenumbers are with the slab held still, so by the reduced mass the stretch of a bond to one of its atoms is too low, by up to about half where that atom is much the lighter. Reactants and products are each at their lowest found, and apart, from runs that aren't among those timed here. For a metal complex that any cycle doses, a whole silane, H2, O2, O3 and N2O, that is only among the forms in which it lands from the gas. Free molecules and solids were relaxed in rev-vdW-DF2 too, in cells and meshes of their own, and each method has one cutoff for them and the slab. Atoms count as bonded within 1.22 times the sum of their covalent radii plus 0.1 Å, and hollows of different stacking aren't told apart.", "search": "The learned potential PET-MAD began 18 scans and 40 guesses with the bonds half made, and refined the lowest, which it also tried at 24 other places. Another learned potential climbed from 32 copies of the lowest tops. DFT tried 3 of the lowest paths, and a lower one may exist. Moves between sites and conformers are taken to be faster than the step. One calculator jumped between all these structures, which is the likely cause of any warning on its trajectory's energy.", "known_errors": ["Against 15 barriers of small molecules on Ru, Rh, Ir and NiAl, derived from measurements (three are those of functionals that match molecular beams, one of them RPBE), the mean absolute error was 0.41 eV (46% of the mean size) in rev-vdW-DF2, 0.50 (55%) in r²SCAN+rVV10, 0.35 (39%) in optB88-vdW and 0.16 (18%) in RPBE. On average rev-vdW-DF2 put the 7 from the gas 0.56 eV (77%) too low, the 5 splittings on the surface 0.29 eV (31%) too low and the 3 recombinations 0.28 eV (22%) too high. In rev-vdW-DF2, 29 differences between them of over 0.2 eV (0.87 on average) were 58% off, and 86% had the right sign. So rev-vdW-DF2 missed our pass mark (0.2 eV and 25%, with differences under 50% off and 85% right in sign). RPBE met it. Trends between faces are barely tested. No measured case had a halogen, a precursor or a large ligand, or was on Mo or a silicide.", "A random 162 steps were searched again on PET-MAD alone, about three times as hard and from another seed. In rev-vdW-DF2 its top was over 0.1 eV lower (about 14% of a typical barrier) in 24, and that much higher in 11. Only 10 of the lower ones were converged saddles that lead to the products, and those were at most 0.5 eV lower.", "As a test of the program alone, VASP made r²SCAN+rVV10 single points on the same structures for 1099 steps of smaller fragments without spin. Its barriers differed from our DFT code's by a mean 0.004 eV (0.6% of their mean size), and by at most 0.03."], "outcome": "The top is a saddle that was converged on DFT's forces, with a negative curvature along its mode. DFT relaxations from its two sides gave the structures before and after it. Those could stop at 0.05 eV/Å, so either may be a shelf and no true minimum.", "top_above_the_reactants_eV": {"rev-vdW-DF2": 0.35, "r²SCAN+rVV10": 0.33, "optB88-vdW": 0.4, "RPBE": 0.39, "range": "0.07 eV, 19% of their mean size (0.07 eV without RPBE)"}, "top_above_the_free_molecule_eV": {"rev-vdW-DF2": 0.25, "r²SCAN+rVV10": 0.14, "optB88-vdW": 0.34, "RPBE": 0.5, "range": "0.36 eV, 117% of their mean size (0.20 eV without RPBE)", "signs": "agree"}, "reaction_energy_eV": {"rev-vdW-DF2": -0.8, "r²SCAN+rVV10": -1.01, "optB88-vdW": -0.84, "RPBE": -0.77, "range": "0.24 eV, 28% of their mean size (0.21 eV without RPBE)", "signs": "agree"}, "rates": {"about": "By transition-state theory, at kT/h over the highest in free energy of the top and the two sides, with no tunnelling, diffusion or count of equivalent paths. Where two fragments meet, a constant is per site, and is to be multiplied by both coverages. The adsorbate's atoms vibrate harmonically on a rigid slab, with imaginary modes and those under 50 cm⁻¹ raised to that, which understates the entropy of what is loosely bound.", "°C": [200, 300, 400], "forward": {"rev-vdW-DF2_zero_point_change_to_the_top_eV": -0.09, "rev-vdW-DF2_prefactor_over_the_top_at_300_°C_per_s": "4.6e+12", "log10_rate_constant_per_s": {"rev-vdW-DF2": [9.9, 10.4, 10.8], "r²SCAN+rVV10": [10.0, 10.5, 10.8], "optB88-vdW": [9.4, 10.0, 10.4], "RPBE": [9.4, 10.0, 10.4], "range": [0.6, 0.5, 0.4], "range_without_RPBE": [0.6, 0.5, 0.4]}}, "backward": {"rev-vdW-DF2_zero_point_change_to_the_top_eV": -0.09, "rev-vdW-DF2_prefactor_over_the_top_at_300_°C_per_s": "1.2e+13", "log10_rate_constant_per_s": {"rev-vdW-DF2": [1.7, 3.8, 5.2], "r²SCAN+rVV10": [-0.4, 2.0, 3.7], "optB88-vdW": [0.8, 3.0, 4.6], "RPBE": [1.5, 3.6, 5.1], "range": [2.1, 1.8, 1.5], "range_without_RPBE": [2.1, 1.8, 1.5]}}, "from_the_gas": {"about": "Of an ideal gas that is trapped at every collision, and then either leaves or takes this step, on 15 sites a nm².", "collisions_per_site_and_s_at_10_Pa": [57000.0, 52000.0, 48000.0], "log10_chance_per_collision": {"rev-vdW-DF2": [-4.3, -3.8, -3.5], "r²SCAN+rVV10": [-3.1, -2.8, -2.6], "optB88-vdW": [-5.3, -4.6, -4.2], "RPBE": [-7.0, -6.0, -5.4], "range": [3.9, 3.2, 2.8], "range_without_RPBE": [2.2, 1.8, 1.6]}}}, "in_rev-vdW-DF2": {"apart": {"H2*": "H to 1 Ni (×2)", "H*": "H to 1 Si"}, "along_the_path": {"before": {"eV_against_the_top_on_the_structures_mesh": -0.35, "parting_H1–H2_Å": 0.82, "bonded": "H to 1 Ni (×2)"}, "top": {"eV_against_the_top_on_the_structures_mesh": 0.0, "parting_H1–H2_Å": 1.38, "bonded": "H to 2 Ni; H to 1 Ni"}, "after": {"eV_against_the_top_on_the_structures_mesh": -0.25, "parting_H1–H2_Å": 2.34, "bonded": "H to 2 Ni; H to 1 Ni and 1 Si"}}, "at_the_top": {"bonds_to_the_slab_Å": {"H1–Ni(s)": [1.56, 1.82], "H2–Ni(s)": [1.52]}, "bader_charge_e": -0.2, "bader_charges_e": {"H1": -0.09, "H2": -0.11}, "work_function_eV": {"clean": 5.01, "with_it": 4.96}, "d_band_centre_of_the_bonded_atoms_when_clean_eV": -1.77, "largest_move_of_a_slab_atom_Å": 0.23, "wavenumbers_cm-1": "795i 310 525 588 1513 1782", "structure_Å": "H1 0.00 0.00 1.03; H2 -0.44 -1.24 1.46; Ni(s) 0.30 -1.24 0.13; Ni(s) 0.85 1.22 -0.02"}}, "notes": ["In RPBE the reactant lies above the free molecule at this structure, so that method's rates here mean little."], "run_times": ["a search for a fragment's poses with the learned potential PET-MAD (82 atoms): 317 s on 16 vCPUs (Intel Xeon).", "a search for a step's saddles with the learned potential PET-MAD (82 atoms): 1,763 s on 16 vCPUs (AMD EPYC).", "rev-vdW-DF2 search for a saddle and its ends in our DFT code, with the learned potential PET-MAD choosing the steps (82 atoms): 553 s on 16 vCPUs (AMD EPYC).", "rev-vdW-DF2 relaxation of a slab in our DFT code (80 atoms): 40 s on 16 vCPUs (Intel Xeon).", "rev-vdW-DF2 single point on a slab in our DFT code, with a search for lower electronic states, 3 runs (80 to 82 atoms): 25 to 451 s each on 16 vCPUs (AMD EPYC, Intel Xeon).", "r²SCAN+rVV10 single point on a slab in our DFT code, with a search for lower electronic states, 2 runs (80 to 82 atoms): 110 to 243 s each on 16 vCPUs (AMD EPYC, Intel Xeon).", "optB88-vdW single point on a slab in our DFT code, with a search for lower electronic states, 2 runs (80 to 82 atoms): 38 to 48 s each on 16 vCPUs (AMD EPYC, Intel Xeon).", "RPBE single point on a slab in our DFT code, with a search for lower electronic states, 2 runs (80 to 82 atoms): 28 to 49 s each on 16 vCPUs (AMD EPYC, Intel Xeon).", "searches for saddles and their ends with a learned potential, and not DFT (82 atoms): 15 s on one shared H100.", "rev-vdW-DF2 force constants of an adsorbate by finite differences in our DFT code (82 atoms): 117 s on 16 vCPUs (AMD EPYC)."]}